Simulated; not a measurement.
{"formula": "ScNi3", "space_group": "R-3m", "property": "relaxed structure and formation energy", "method": {"name": "r²SCAN", "program": "dft", "known_error": "On magnetic metals in our tests, it missed measured formation enthalpies by 0.08 eV per atom and volumes by 2% on average. Its competing phases and elements may have used any of our builds. Put on one zero, their energies agreed within 0.13 meV per atom in nine of ten, but about one magnetic run in fifty ended in another state."}, "notes": ["A learned potential took the relaxation's first steps, and DFT finished it. No distortion of lower symmetry was looked for, except any that an order of spins or orbitals brings, so the crystal may be unstable against one.", "The hull is built from a list of measured and predicted phases of these elements, in the same method. Most of those were relaxed by a learned potential and then loosely by DFT, which in a few left the potential's cell as it was.", "In our tests the cohesive energies of 22 transition metals missed by 0.4 eV per atom on average, and a compound carries its elements' errors in proportion.", "The states at the Fermi level are averaged over about 0.1 eV.", "A label such as Sc1 counts that element's sites, in the structure's order.", "The formation energy is relative to hcp Sc (ferromagnetic in r²SCAN, unlike the real metal; the moments lower that metal by about 40 meV per Sc atom) and ferromagnetic fcc Ni."], "caution": "Some of these results are doubtful; see the notes after them.", "structure": {"cell": {"a": 4.773, "c": 23.52}, "sites": [["Sc", "3a", 0, 0, 0], ["Sc", "6c", 0, 0, 0.1393], ["Ni", "3b", 0, 0, 0.5], ["Ni", "6c", 0, 0, 0.3337], ["Ni", "18h", 0.1651, 0.8349, 0.25]], "relaxed_in": "r²SCAN", "before_relaxation": {"source": "a calculated one from the Alexandria database", "space_group": "R-3m", "cell": {"a": 4.814, "c": 23.804}, "sites": [["Sc", "3a", 0, 0, 0], ["Sc", "6c", 0, 0, 0.1394], ["Ni", "3b", 0, 0, 0.5], ["Ni", "6c", 0, 0, 0.3334], ["Ni", "18h", 0.1654, 0.8346, 0.2495]]}}, "values": {"formation_energy_eV_per_atom": -0.401, "energy_above_hull_meV_per_atom": 0, "cohesive_energy_eV_per_atom": 4.9, "band_gap_eV": 0.0, "states_at_fermi_level_per_eV_per_atom": 0.81, "unenhanced_sommerfeld_coefficient_mJ_per_K2_per_mol_of_atoms": 1.91, "density_g_per_cm3": 7.12, "volume_Å3_per_atom": 12.89, "magnetic_order": "ferromagnetic", "kind_of_order_is_decided_in_this_method": true, "net_moment_μB_per_formula_unit": 0.67, "dimensions_of_bonding": 3, "is_polar": false, "nearest_neighbours_Å": {"Ni–Ni": 2.36, "Sc–Ni": 2.72}, "neighbours": {"Sc1": "18 Ni (6 at 2.76 and 12 at 3.09 Å) and 2 Sc at 3.28 Å", "Sc2": "12 Ni (6 at 2.72, 3 at 2.83 and 3 at 2.94 Å) and 4 Sc (3 at 3.04 and 1 at 3.28 Å)", "Ni1": "6 Ni at 2.40 Å and 6 Sc at 2.83 Å [icosahedron]", "Ni2": "9 Ni (6 at 2.40 and 3 at 2.76 Å) and 3 Sc at 2.76 Å", "Ni3": "7 Ni (2 at 2.36, 3 at 2.40 and 2 at 2.41 Å) and 5 Sc (2 at 2.72, 1 at 2.94 and 2 at 3.09 Å) [icosahedron]"}, "lowest_mixture_of_other_formulas": [{"formula": "Sc2Ni7", "space_group": "C2/c", "share_of_atoms": 0.75, "formation_energy_eV_per_atom": -0.361, "structure_is_from": "our own calculations"}, {"formula": "ScNi2", "space_group": "Fd-3m", "share_of_atoms": 0.25, "formation_energy_eV_per_atom": -0.488, "structure_is_from": "the Materials Project"}], "energy_above_that_mixture_meV_per_atom": -9}, "notes_on_the_results": {"notes": ["Learned potentials relaxed some other structures of this formula and put them higher, and DFT didn't calculate them, so one may still be lower. The nearest are in space groups Pm-3m and P6_3/mmc, and are estimated to lie about 45 and 45 meV per atom higher.", "The relaxed crystal is itself among the listed phases, one built by analogy with a form of YNi₃.", "DFT often gives a metal weak moments that the real one lacks, so this one's may not be real."]}, "run_times": {"relaxation_and_ground_state": ["The learned potential PET-OMat, first guess at the structure, which DFT may not use (12 atoms): 12 s on 4 vCPUs (AMD EPYC).", "r²SCAN single point, 9 runs (12 atoms): from 12 s (64 k-points, spin-polarised) to 46 s (256 k-points, spin-polarised, light settings) on 4 vCPUs (AMD EPYC), summing to 4.0 min.", "r²SCAN single point (12 atoms, 784 k-points, spin-polarised): 18 s on 16 vCPUs (AMD EPYC).", "r²SCAN relaxation, 2 runs (12 atoms, 256 k-points, 5 steps): 10 s and 15 s (spin-polarised) on 16 vCPUs (AMD EPYC).", "r²SCAN single point with band energies (12 atoms, 784 k-points, bands at 154 k-points, spin-polarised): 27 s on 16 vCPUs (AMD EPYC).", "Together these used 35 vCPU-minutes."]}}